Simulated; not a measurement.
{"material": "amorphous GeO₂ on GaN", "family": "amorphous insulators on GaN and silicon carbide", "design": {"channel": "GaN", "host": "Ge", "guest": null, "share": 0.3, "nitrogen": 0}, "what": "one periodic stack of amorphous GeO₂ and GaN(0001), with two interfaces", "formula": "Ga120Ge40H18N120O89", "method": "Quenched from the melt with the learned potential PET-MAD, and partly relaxed in r²SCAN with the channel's inner planes held. The barriers use this stack's line-up, HSE06 edges for the channel, and dielectric-dependent PBE0 edges for the vibrating glass. The channel is two mirrored halves, whose backs are capped with hydrogen and face each other across a gap.", "check_against_measurements": {"summary": "Barriers for holes were compared with 18 photoemission values from three groups, mostly of simple oxides on GaN. A change of insulator within one group's values was 0.63 eV off, against 1.03 eV for predicting no change, but among the metal oxides alone it was hardly better than predicting no change. Barriers for electrons failed the same check (1.6 eV off, no better than no change), and oxynitrides, the interface's own dipole and the other properties are unchecked.", "properties": {"barrier for holes": {"bar": "missed, with an error in a change of 0.63 eV, where 0.5 was allowed and predicting no change gives 1.03", "least_change_taken_as_resolved": "0.65 eV"}}, "failed": {"barrier for electrons": "an error in a change of 1.63 eV, against a bar of 0.50 and 1.60 for predicting no change"}}, "known_limit": "Against 12 measured cases on GaN and SiC, ten of this method's conduction edges were within about 0.8 eV, as often high as low. MgO's was about 3 eV too low, and that of an oxide of Al and Ti 1.5 eV too high. So a change in the barrier for electrons between insulators was no better than predicting none.", "caveats": ["By our own rule, a cell is partly crystallised if its cations' strongest Bragg peak is over half a perfect crystal's. Glassy ones have 0.15 to 0.4 of it, and some lie between.", "The hybrid's gaps of these glasses can miss those of real films by about 2 eV either way. Silica's is 9.9 eV against a measured 8.9 (Afanas'ev and Stesmans, 2000), and MgO's barriers on GaN are 2.3 eV for holes and 0.1 for electrons, against a measured 1.2 and 2.8 (Supardan and colleagues, 2019)."], "quench_ps": 13.8, "partly_crystallised": false, "strongest_bragg_peak_of_the_cations": 0.202, "barriers_ev": {"electrons": 0.49, "holes": 3.001}, "r2scan_gap_at_one_k_point_ev": 1.562, "largest_force_left_ev_angstrom": 0.063, "structure_from_learned_potential": {"lattice_angstrom": [[9.567, 5.524, 0.0], [-9.567, 5.524, 0.0], [0.0, 0.0, 50.472]], "sites_fractional": [["Ga", 0.006, 0.5041, 0.5575], ["Ga", 0.1684, 0.834, 0.5575], ["Ga", 0.003, 0.0001, 0.5552], ["Ga", 0.1666, 0.3328, 0.5575], ["Ga", 0.3359, 0.6667, 0.5564], ["Ga", 0.3416, 0.1834, 0.556], ["Ga", 0.5027, 0.4957, 0.5575], ["Ga", 0.6729, 0.8362, 0.5566], ["Ga", 0.501, 0.001, 0.5505], ["Ga", 0.6759, 0.3365, 0.5567], ["Ga", 0.8397, 0.6684, 0.5547], ["Ga", 0.8363, 0.1668, 0.5566], ["N", 0.1717, 0.6703, 0.5426], ["N", 0.336, 0.0085, 0.5449], ["N", 0.1704, 0.1694, 0.5428], ["N", 0.3365, 0.4986, 0.5444], ["N", 0.5042, 0.8353, 0.5435], ["N", 0.5131, 0.3382, 0.5423], ["N", 0.6677, 0.6664, 0.5431], ["N", 0.8361, 0.0018, 0.5428], ["N", 0.6688, 0.1666, 0.5427], ["N", 0.8395, 0.5011, 0.5431], ["N", 0.0065, 0.8361, 0.5426], ["N", 0.0005, 0.3349, 0.5436], ["Ga", 0.1666, 0.6666, 0.5049], ["Ga", 0.3315, 0.001, 0.5047], ["Ga", 0.1669, 0.1675, 0.5047], ["Ga", 0.3337, 0.4991, 0.5055], ["Ga", 0.5005, 0.8318, 0.5043], ["Ga", 0.5024, 0.3348, 0.5045], ["Ga", 0.6664, 0.666, 0.505], ["Ga", 0.8335, 0.0003, 0.5047], ["Ga", 0.6686, 0.1685, 0.5041], ["Ga", 0.8346, 0.5001, 0.5049], ["Ga", 0.001, 0.8337, 0.5045], ["Ga", 0.0004, 0.3342, 0.5052], ["N", 0.0, 0.5, 0.4918], ["N", 0.1667, 0.8333, 0.4918], ["N", 0.0, 0.0, 0.4918], ["N", 0.1667, 0.3333, 0.4918], ["N", 0.3333, 0.6667, 0.4918], ["N", 0.3333, 0.1667, 0.4918], ["N", 0.5, 0.5, 0.4918], ["N", 0.6667, 0.8333, 0.4918], ["N", 0.5, 0.0, 0.4918], ["N", 0.6667, 0.3333, 0.4918], ["N", 0.8333, 0.6667, 0.4918], ["N", 0.8333, 0.1667, 0.4918], ["Ga", 0.0, 0.5, 0.453], ["Ga", 0.1667, 0.8333, 0.453], ["Ga", 0.0, 0.0, 0.453], ["Ga", 0.1667, 0.3333, 0.453], ["Ga", 0.3333, 0.6667, 0.453], ["Ga", 0.3333, 0.1667, 0.453], ["Ga", 0.5, 0.5, 0.453], ["Ga", 0.6667, 0.8333, 0.453], ["Ga", 0.5, 0.0, 0.453], ["Ga", 0.6667, 0.3333, 0.453], ["Ga", 0.8333, 0.6667, 0.453], ["Ga", 0.8333, 0.1667, 0.453], ["N", 0.1667, 0.6667, 0.4403], ["N", 0.3333, 1.0, 0.4403], ["N", 0.1667, 0.1667, 0.4403], ["N", 0.3333, 0.5, 0.4403], ["N", 0.5, 0.8333, 0.4403], ["N", 0.5, 0.3333, 0.4403], ["N", 0.6667, 0.6667, 0.4403], ["N", 0.8333, 1.0, 0.4403], ["N", 0.6667, 0.1667, 0.4403], ["N", 0.8333, 0.5, 0.4403], ["N", 0.0, 0.8333, 0.4403], ["N", 1.0, 0.3333, 0.4403], ["Ga", 0.1667, 0.6667, 0.4015], ["Ga", 0.3333, 1.0, 0.4015], ["Ga", 0.1667, 0.1667, 0.4015], ["Ga", 0.3333, 0.5, 0.4015], ["Ga", 0.5, 0.8333, 0.4015], ["Ga", 0.5, 0.3333, 0.4015], ["Ga", 0.6667, 0.6667, 0.4015], ["Ga", 0.8333, 1.0, 0.4015], ["Ga", 0.6667, 0.1667, 0.4015], ["Ga", 0.8333, 0.5, 0.4015], ["Ga", 0.0, 0.8333, 0.4015], ["Ga", 1.0, 0.3333, 0.4015], ["N", 0.0, 0.5, 0.3889], ["N", 0.1667, 0.8333, 0.3889], ["N", 0.0, 0.0, 0.3889], ["N", 0.1667, 0.3333, 0.3889], ["N", 0.3333, 0.6667, 0.3889], ["N", 0.3333, 0.1667, 0.3889], ["N", 0.5, 0.5, 0.3889], ["N", 0.6667, 0.8333, 0.3889], ["N", 0.5, 0.0, 0.3889], ["N", 0.6667, 0.3333, 0.3889], ["N", 0.8333, 0.6667, 0.3889], ["N", 0.8333, 0.1667, 0.3889], ["Ga", 0.0, 0.5, 0.3501], ["Ga", 0.1667, 0.8333, 0.3501], ["Ga", 0.0, 0.0, 0.3501], ["Ga", 0.1667, 0.3333, 0.3501], ["Ga", 0.3333, 0.6667, 0.3501], ["Ga", 0.3333, 0.1667, 0.3501], ["Ga", 0.5, 0.5, 0.3501], ["Ga", 0.6667, 0.8333, 0.3501], ["Ga", 0.5, 0.0, 0.3501], ["Ga", 0.6667, 0.3333, 0.3501], ["Ga", 0.8333, 0.6667, 0.3501], ["Ga", 0.8333, 0.1667, 0.3501], ["N", 0.1667, 0.6667, 0.3374], ["N", 0.3333, 1.0, 0.3374], ["N", 0.1667, 0.1667, 0.3374], ["N", 0.3333, 0.5, 0.3374], ["N", 0.5, 0.8333, 0.3374], ["N", 0.5, 0.3333, 0.3374], ["N", 0.6667, 0.6667, 0.3374], ["N", 0.8333, 1.0, 0.3374], ["N", 0.6667, 0.1667, 0.3374], ["N", 0.8333, 0.5, 0.3374], ["N", 0.0, 0.8333, 0.3374], ["N", 1.0, 0.3333, 0.3374], ["H", 0.3333, 1.0, 0.3172], ["H", 0.1667, 0.1667, 0.3172], ["H", 0.3333, 0.5, 0.3172], ["H", 0.5, 0.8333, 0.3172], ["H", 0.6667, 0.6667, 0.3172], ["H", 0.6667, 0.1667, 0.3172], ["H", 0.8333, 0.5, 0.3172], ["H", 0.0, 0.8333, 0.3172], ["H", 1.0, 0.3333, 0.3172], ["Ga", 0.9936, 0.4963, 0.0036], ["Ga", 0.1652, 0.8287, 0.0], ["Ga", 0.0004, 0.9989, 0.0006], ["Ga", 0.1639, 0.334, 0.9986], ["Ga", 0.3364, 0.6661, 0.0017], ["Ga", 0.3304, 0.1661, 0.9994], ["Ga", 0.5017, 0.5016, 0.0001], ["Ga", 0.669, 0.8432, 0.9988], ["Ga", 0.4962, 0.9975, 0.9997], ["Ga", 0.6623, 0.3309, 0.9998], ["Ga", 0.8346, 0.668, 0.0004], ["Ga", 0.8343, 0.1692, 0.0015], ["N", 0.1654, 0.6632, 0.0131], ["N", 0.3275, 0.9975, 0.0125], ["N", 0.1638, 0.1683, 0.0124], ["N", 0.3329, 0.4968, 0.0124], ["N", 0.5007, 0.8354, 0.0135], ["N", 0.4966, 0.3318, 0.0129], ["N", 0.6703, 0.675, 0.0118], ["N", 0.8363, 0.004, 0.0133], ["N", 0.664, 0.1652, 0.0122], ["N", 0.8276, 0.4987, 0.0138], ["N", 0.0015, 0.83, 0.0131], ["N", 0.9998, 0.3337, 0.0138], ["Ga", 0.1672, 0.667, 0.0518], ["Ga", 0.3325, 1.0, 0.0511], ["Ga", 0.1664, 0.1672, 0.051], ["Ga", 0.3331, 0.4988, 0.0511], ["Ga", 0.501, 0.8343, 0.0516], ["Ga", 0.4993, 0.3329, 0.0512], ["Ga", 0.6674, 0.6685, 0.0508], ["Ga", 0.8336, 0.0, 0.0515], ["Ga", 0.666, 0.1665, 0.0512], ["Ga", 0.8317, 0.4997, 0.052], ["Ga", 0.0004, 0.8327, 0.0515], ["Ga", 0.0006, 0.3328, 0.052], ["N", 0.0, 0.5, 0.0641], ["N", 0.1667, 0.8333, 0.0641], ["N", 0.0, 0.0, 0.0641], ["N", 0.1667, 0.3333, 0.0641], ["N", 0.3333, 0.6667, 0.0641], ["N", 0.3333, 0.1667, 0.0641], ["N", 0.5, 0.5, 0.0641], ["N", 0.6667, 0.8333, 0.0641], ["N", 0.5, 0.0, 0.0641], ["N", 0.6667, 0.3333, 0.0641], ["N", 0.8333, 0.6667, 0.0641], ["N", 0.8333, 0.1667, 0.0641], ["Ga", 0.0, 0.5, 0.1029], ["Ga", 0.1667, 0.8333, 0.1029], ["Ga", 0.0, 0.0, 0.1029], ["Ga", 0.1667, 0.3333, 0.1029], ["Ga", 0.3333, 0.6667, 0.1029], ["Ga", 0.3333, 0.1667, 0.1029], ["Ga", 0.5, 0.5, 0.1029], ["Ga", 0.6667, 0.8333, 0.1029], ["Ga", 0.5, 0.0, 0.1029], ["Ga", 0.6667, 0.3333, 0.1029], ["Ga", 0.8333, 0.6667, 0.1029], ["Ga", 0.8333, 0.1667, 0.1029], ["N", 0.1667, 0.6667, 0.1156], ["N", 0.3333, 1.0, 0.1156], ["N", 0.1667, 0.1667, 0.1156], ["N", 0.3333, 0.5, 0.1156], ["N", 0.5, 0.8333, 0.1156], ["N", 0.5, 0.3333, 0.1156], ["N", 0.6667, 0.6667, 0.1156], ["N", 0.8333, 1.0, 0.1156], ["N", 0.6667, 0.1667, 0.1156], ["N", 0.8333, 0.5, 0.1156], ["N", 0.0, 0.8333, 0.1156], ["N", 1.0, 0.3333, 0.1156], ["Ga", 0.1667, 0.6667, 0.1544], ["Ga", 0.3333, 1.0, 0.1544], ["Ga", 0.1667, 0.1667, 0.1544], ["Ga", 0.3333, 0.5, 0.1544], ["Ga", 0.5, 0.8333, 0.1544], ["Ga", 0.5, 0.3333, 0.1544], ["Ga", 0.6667, 0.6667, 0.1544], ["Ga", 0.8333, 1.0, 0.1544], ["Ga", 0.6667, 0.1667, 0.1544], ["Ga", 0.8333, 0.5, 0.1544], ["Ga", 0.0, 0.8333, 0.1544], ["Ga", 1.0, 0.3333, 0.1544], ["N", 0.0, 0.5, 0.1671], ["N", 0.1667, 0.8333, 0.1671], ["N", 0.0, 0.0, 0.1671], ["N", 0.1667, 0.3333, 0.1671], ["N", 0.3333, 0.6667, 0.1671], ["N", 0.3333, 0.1667, 0.1671], ["N", 0.5, 0.5, 0.1671], ["N", 0.6667, 0.8333, 0.1671], ["N", 0.5, 0.0, 0.1671], ["N", 0.6667, 0.3333, 0.1671], ["N", 0.8333, 0.6667, 0.1671], ["N", 0.8333, 0.1667, 0.1671], ["Ga", 0.0, 0.5, 0.2058], ["Ga", 0.1667, 0.8333, 0.2058], ["Ga", 0.0, 0.0, 0.2058], ["Ga", 0.1667, 0.3333, 0.2058], ["Ga", 0.3333, 0.6667, 0.2058], ["Ga", 0.3333, 0.1667, 0.2058], ["Ga", 0.5, 0.5, 0.2058], ["Ga", 0.6667, 0.8333, 0.2058], ["Ga", 0.5, 0.0, 0.2058], ["Ga", 0.6667, 0.3333, 0.2058], ["Ga", 0.8333, 0.6667, 0.2058], ["Ga", 0.8333, 0.1667, 0.2058], ["N", 0.1667, 0.6667, 0.2185], ["N", 0.3333, 1.0, 0.2185], ["N", 0.1667, 0.1667, 0.2185], ["N", 0.3333, 0.5, 0.2185], ["N", 0.5, 0.8333, 0.2185], ["N", 0.5, 0.3333, 0.2185], ["N", 0.6667, 0.6667, 0.2185], ["N", 0.8333, 1.0, 0.2185], ["N", 0.6667, 0.1667, 0.2185], ["N", 0.8333, 0.5, 0.2185], ["N", 0.0, 0.8333, 0.2185], ["N", 1.0, 0.3333, 0.2185], ["H", 0.3333, 1.0, 0.2387], ["H", 0.1667, 0.1667, 0.2387], ["H", 0.3333, 0.5, 0.2387], ["H", 0.5, 0.8333, 0.2387], ["H", 0.6667, 0.6667, 0.2387], ["H", 0.6667, 0.1667, 0.2387], ["H", 0.8333, 0.5, 0.2387], ["H", 0.0, 0.8333, 0.2387], ["H", 1.0, 0.3333, 0.2387], ["Ge", 0.7131, 0.6983, 0.6036], ["O", 0.7967, 0.6848, 0.8714], ["Ge", 0.9644, 0.9561, 0.9333], ["O", 0.7071, 0.6124, 0.7707], ["O", 0.0794, 0.378, 0.6463], ["O", 0.2735, 0.5482, 0.6815], ["O", 0.9263, 0.3227, 0.9155], ["O", 0.2159, 0.4395, 0.8219], ["O", 0.9844, 0.6567, 0.7881], ["O", 0.6457, 0.0661, 0.9222], ["O", 0.1283, 0.0071, 0.92], ["O", 0.1941, 0.8312, 0.593], ["Ge", 0.5098, 0.2453, 0.8022], ["O", 0.7798, 0.6593, 0.8179], ["O", 0.6897, 0.3276, 0.5926], ["Ge", 0.0067, 0.3619, 0.9468], ["Ge", 0.6235, 0.8643, 0.6806], ["Ge", 0.758, 0.0468, 0.9437], ["O", 0.6872, 0.9436, 0.7121], ["Ge", 0.2252, 0.5164, 0.8529], ["O", 0.9145, 0.2013, 0.6897], ["O", 0.7191, 0.4352, 0.6879], ["O", 0.3593, 0.8432, 0.9197], ["O", 0.1242, 0.5714, 0.9322], ["O", 0.0052, 0.0033, 0.5909], ["Ge", 0.6559, 0.4854, 0.951], ["O", 0.7832, 0.2401, 0.6436], ["Ge", 0.0786, 0.7925, 0.7307], ["O", 0.546, 0.1858, 0.8652], ["O", 0.8507, 0.2009, 0.9643], ["O", 0.3691, 0.3016, 0.5853], ["O", 0.4564, 0.4109, 0.6851], ["Ge", 0.3737, 0.1087, 0.8537], ["Ge", 0.1756, 0.0797, 0.7054], ["O", 0.905, 0.0727, 0.9262], ["O", 0.4903, 0.6299, 0.802], ["Ge", 0.4116, 0.5266, 0.6696], ["O", 0.9579, 0.6207, 0.7232], ["O", 0.8379, 0.6258, 0.9629], ["O", 0.8064, 0.2083, 0.863], ["Ge", 0.1927, 0.0329, 0.6462], ["O", 0.7966, 0.9239, 0.669], ["O", 0.5526, 0.6855, 0.6811], ["O", 0.3783, 0.4778, 0.6361], ["Ge", 0.7029, 0.2676, 0.8474], ["O", 0.1437, 0.7667, 0.9622], ["O", 0.2967, 0.6966, 0.8523], ["Ge", 0.927, 0.2265, 0.6543], ["O", 0.4503, 0.2322, 0.7696], ["O", 0.9683, 0.9351, 0.967], ["O", 0.7252, 0.6893, 0.6381], ["Ge", 0.2136, 0.7885, 0.8421], ["O", 0.1858, 0.9269, 0.7095], ["Ge", 0.8791, 0.7331, 0.7821], ["O", 0.0599, 0.2155, 0.8812], ["O", 0.6464, 0.3353, 0.9636], ["Ge", 0.8538, 0.6196, 0.8459], ["O", 0.1238, 0.3104, 0.5928], ["Ge", 0.1649, 0.7131, 0.7822], ["Ge", 0.5597, 0.3478, 0.6706], ["Ge", 0.0721, 0.1554, 0.6089], ["O", 0.1397, 0.3515, 0.9625], ["O", 0.8478, 0.683, 0.5905], ["O", 0.6661, 0.5071, 0.9168], ["O", 0.3691, 0.1141, 0.8192], ["Ge", 0.1435, 0.5416, 0.66], ["O", 0.3251, 0.4034, 0.7708], ["O", 0.447, 0.9942, 0.9654], ["Ge", 0.9907, 0.6214, 0.9462], ["O", 0.2852, 0.1909, 0.8643], ["O", 0.5386, 0.5256, 0.9647], ["O", 0.5177, 0.1741, 0.6764], ["O", 0.9497, 0.4666, 0.9663], ["Ge", 0.7133, 0.207, 0.6106], ["O", 0.9697, 0.8386, 0.7507], ["Ge", 0.8093, 0.6612, 0.9048], ["O", 0.8881, 0.8951, 0.7909], ["Ge", 0.8687, 0.0602, 0.7112], ["O", 0.3631, 0.6813, 0.9661], ["O", 0.2063, 0.8037, 0.7526], ["O", 0.9955, 0.0072, 0.7103], ["O", 0.5434, 0.3503, 0.6359], ["O", 0.6787, 0.8256, 0.5927], ["O", 0.2827, 0.9335, 0.8628], ["Ge", 0.4804, 0.043, 0.6523], ["O", 0.2986, 0.9602, 0.649], ["Ge", 0.2431, 0.2926, 0.8836], ["O", 0.1437, 0.1084, 0.7751], ["O", 0.2782, 0.2175, 0.7269], ["Ge", 0.9602, 0.2986, 0.8821], ["O", 0.0331, 0.7074, 0.8456], ["O", 0.422, 0.1265, 0.9183], ["O", 0.8018, 0.1436, 0.5921], ["Ge", 0.9739, 0.0022, 0.7631], ["O", 0.0235, 0.8937, 0.6431], ["O", 0.5412, 0.0763, 0.6198], ["Ge", 0.6091, 0.5693, 0.8001], ["O", 0.2037, 0.6803, 0.6385], ["O", 0.2208, 0.1417, 0.6741], ["Ge", 0.2731, 0.7225, 0.9443], ["Ge", 0.1849, 0.6755, 0.6037], ["O", 0.8214, 0.8052, 0.9206], ["O", 0.9601, 0.1108, 0.6367], ["Ge", 0.4366, 0.3872, 0.6154], ["Ge", 0.288, 0.1508, 0.9312], ["O", 0.2217, 0.5917, 0.778], ["O", 0.0289, 0.5301, 0.5931], ["O", 0.2284, 0.1662, 0.6237], ["O", 0.9568, 0.6489, 0.9137], ["O", 0.7895, 0.4463, 0.8535], ["Ge", 0.8597, 0.8148, 0.6574], ["O", 0.2972, 0.1765, 0.9647], ["O", 0.5559, 0.5372, 0.5947], ["O", 0.3211, 0.468, 0.8735], ["O", 0.5335, 0.4056, 0.8147], ["O", 0.301, 0.2994, 0.916], ["Ge", 0.3108, 0.5166, 0.793], ["Ge", 0.2986, 0.2402, 0.7608], ["O", 0.6709, 0.9082, 0.9651], ["O", 0.0599, 0.4602, 0.8665], ["O", 0.3315, 0.6707, 0.592], ["O", 0.8969, 0.0869, 0.7473], ["O", 0.0018, 0.5326, 0.6769], ["Ge", 0.8861, 0.5765, 0.6903], ["Ge", 0.4749, 0.0152, 0.9315], ["O", 0.2556, 0.8231, 0.8085], ["O", 0.5169, 0.9194, 0.6667], ["O", 0.6606, 0.2395, 0.8128], ["O", 0.8823, 0.7303, 0.6848]]}, "structure_after_r2scan": {"lattice_angstrom": [[9.567, 5.524, 0.0], [-9.567, 5.524, 0.0], [0.0, 0.0, 50.472]], "sites_fractional": [["Ga", 0.0056, 0.503, 0.5569], ["Ga", 0.1691, 0.8333, 0.5573], ["Ga", 0.0038, 0.9998, 0.5549], ["Ga", 0.1647, 0.3297, 0.5575], ["Ga", 0.3358, 0.6659, 0.5559], ["Ga", 0.3417, 0.1815, 0.5562], ["Ga", 0.5059, 0.5004, 0.5557], ["Ga", 0.6731, 0.8368, 0.5562], ["Ga", 0.5016, 0.0009, 0.5506], ["Ga", 0.6749, 0.3359, 0.5564], ["Ga", 0.8405, 0.6683, 0.5546], ["Ga", 0.8346, 0.1662, 0.5564], ["N", 0.1716, 0.6696, 0.5424], ["N", 0.336, 0.0074, 0.5448], ["N", 0.1713, 0.1688, 0.5428], ["N", 0.3356, 0.4967, 0.5445], ["N", 0.5041, 0.8347, 0.5434], ["N", 0.5117, 0.3389, 0.5426], ["N", 0.67, 0.6684, 0.5427], ["N", 0.8367, 0.0022, 0.5429], ["N", 0.6684, 0.1671, 0.5425], ["N", 0.8389, 0.5006, 0.5431], ["N", 0.0068, 0.8353, 0.5426], ["N", 0.0002, 0.3336, 0.5437], ["Ga", 0.1665, 0.6667, 0.5047], ["Ga", 0.3316, 0.0009, 0.5047], ["Ga", 0.1671, 0.1675, 0.5047], ["Ga", 0.3331, 0.4987, 0.5053], ["Ga", 0.5005, 0.8319, 0.5042], ["Ga", 0.5021, 0.3345, 0.5044], ["Ga", 0.6671, 0.6667, 0.5045], ["Ga", 0.8338, 0.0005, 0.5047], ["Ga", 0.6684, 0.1684, 0.5039], ["Ga", 0.8345, 0.5001, 0.5048], ["Ga", 0.001, 0.8336, 0.5045], ["Ga", 0.0003, 0.3339, 0.5052], ["N", 0.0, 0.5, 0.4918], ["N", 0.1667, 0.8333, 0.4918], ["N", 0.0, 0.0, 0.4918], ["N", 0.1667, 0.3333, 0.4918], ["N", 0.3333, 0.6667, 0.4918], ["N", 0.3333, 0.1667, 0.4918], ["N", 0.5, 0.5, 0.4918], ["N", 0.6667, 0.8333, 0.4918], ["N", 0.5, 0.0, 0.4918], ["N", 0.6667, 0.3333, 0.4918], ["N", 0.8333, 0.6667, 0.4918], ["N", 0.8333, 0.1667, 0.4918], ["Ga", 0.0, 0.5, 0.453], ["Ga", 0.1667, 0.8333, 0.453], ["Ga", 0.0, 0.0, 0.453], ["Ga", 0.1667, 0.3333, 0.453], ["Ga", 0.3333, 0.6667, 0.453], ["Ga", 0.3333, 0.1667, 0.453], ["Ga", 0.5, 0.5, 0.453], ["Ga", 0.6667, 0.8333, 0.453], ["Ga", 0.5, 0.0, 0.453], ["Ga", 0.6667, 0.3333, 0.453], ["Ga", 0.8333, 0.6667, 0.453], ["Ga", 0.8333, 0.1667, 0.453], ["N", 0.1667, 0.6667, 0.4403], ["N", 0.3333, 1.0, 0.4403], ["N", 0.1667, 0.1667, 0.4403], ["N", 0.3333, 0.5, 0.4403], ["N", 0.5, 0.8333, 0.4403], ["N", 0.5, 0.3333, 0.4403], ["N", 0.6667, 0.6667, 0.4403], ["N", 0.8333, 1.0, 0.4403], ["N", 0.6667, 0.1667, 0.4403], ["N", 0.8333, 0.5, 0.4403], ["N", 0.0, 0.8333, 0.4403], ["N", 1.0, 0.3333, 0.4403], ["Ga", 0.1667, 0.6667, 0.4015], ["Ga", 0.3333, 1.0, 0.4015], ["Ga", 0.1667, 0.1667, 0.4015], ["Ga", 0.3333, 0.5, 0.4015], ["Ga", 0.5, 0.8333, 0.4015], ["Ga", 0.5, 0.3333, 0.4015], ["Ga", 0.6667, 0.6667, 0.4015], ["Ga", 0.8333, 1.0, 0.4015], ["Ga", 0.6667, 0.1667, 0.4015], ["Ga", 0.8333, 0.5, 0.4015], ["Ga", 0.0, 0.8333, 0.4015], ["Ga", 1.0, 0.3333, 0.4015], ["N", 0.0, 0.5, 0.3889], ["N", 0.1667, 0.8333, 0.3889], ["N", 0.0, 0.0, 0.3889], ["N", 0.1667, 0.3333, 0.3889], ["N", 0.3333, 0.6667, 0.3889], ["N", 0.3333, 0.1667, 0.3889], ["N", 0.5, 0.5, 0.3889], ["N", 0.6667, 0.8333, 0.3889], ["N", 0.5, 0.0, 0.3889], ["N", 0.6667, 0.3333, 0.3889], ["N", 0.8333, 0.6667, 0.3889], ["N", 0.8333, 0.1667, 0.3889], ["Ga", 0.0, 0.5, 0.3501], ["Ga", 0.1667, 0.8333, 0.3501], ["Ga", 0.0, 0.0, 0.3501], ["Ga", 0.1667, 0.3333, 0.3501], ["Ga", 0.3333, 0.6667, 0.3501], ["Ga", 0.3333, 0.1667, 0.3501], ["Ga", 0.5, 0.5, 0.3501], ["Ga", 0.6667, 0.8333, 0.3501], ["Ga", 0.5, 0.0, 0.3501], ["Ga", 0.6667, 0.3333, 0.3501], ["Ga", 0.8333, 0.6667, 0.3501], ["Ga", 0.8333, 0.1667, 0.3501], ["N", 0.1667, 0.6667, 0.3374], ["N", 0.3333, 1.0, 0.3374], ["N", 0.1667, 0.1667, 0.3374], ["N", 0.3333, 0.5, 0.3374], ["N", 0.5, 0.8333, 0.3374], ["N", 0.5, 0.3333, 0.3374], ["N", 0.6667, 0.6667, 0.3374], ["N", 0.8333, 1.0, 0.3374], ["N", 0.6667, 0.1667, 0.3374], ["N", 0.8333, 0.5, 0.3374], ["N", 0.0, 0.8333, 0.3374], ["N", 1.0, 0.3333, 0.3374], ["H", 0.3333, 1.0, 0.3172], ["H", 0.1667, 0.1667, 0.3172], ["H", 0.3333, 0.5, 0.3172], ["H", 0.5, 0.8333, 0.3172], ["H", 0.6667, 0.6667, 0.3172], ["H", 0.6667, 0.1667, 0.3172], ["H", 0.8333, 0.5, 0.3172], ["H", 0.0, 0.8333, 0.3172], ["H", 1.0, 0.3333, 0.3172], ["Ga", 0.9905, 0.4956, 0.0038], ["Ga", 0.1642, 0.8285, 0.9998], ["Ga", 0.9968, 0.9962, 0.9998], ["Ga", 0.1601, 0.333, 0.9988], ["Ga", 0.3338, 0.6645, 0.0016], ["Ga", 0.3253, 0.163, 0.9998], ["Ga", 0.4978, 0.4999, 0.0002], ["Ga", 0.6663, 0.8422, 0.9986], ["Ga", 0.4921, 0.9951, 0.9999], ["Ga", 0.6592, 0.3282, 0.0003], ["Ga", 0.8313, 0.6674, 0.9998], ["Ga", 0.8312, 0.1671, 0.0017], ["N", 0.1631, 0.6625, 0.0129], ["N", 0.3256, 0.9963, 0.0129], ["N", 0.1591, 0.1666, 0.0123], ["N", 0.3297, 0.4951, 0.0125], ["N", 0.4977, 0.8333, 0.0134], ["N", 0.4928, 0.3294, 0.0128], ["N", 0.6671, 0.6731, 0.0114], ["N", 0.8334, 0.0022, 0.0131], ["N", 0.6607, 0.1626, 0.0122], ["N", 0.8244, 0.498, 0.0137], ["N", 0.9998, 0.829, 0.0125], ["N", 0.9963, 0.3327, 0.0138], ["Ga", 0.1669, 0.6671, 0.0518], ["Ga", 0.3322, 0.9997, 0.0514], ["Ga", 0.1655, 0.1669, 0.051], ["Ga", 0.3327, 0.4986, 0.0513], ["Ga", 0.5006, 0.834, 0.0516], ["Ga", 0.4986, 0.3326, 0.0513], ["Ga", 0.6671, 0.6684, 0.0508], ["Ga", 0.8333, 0.9998, 0.0515], ["Ga", 0.6654, 0.1659, 0.0513], ["Ga", 0.8313, 0.4999, 0.052], ["Ga", 0.0003, 0.8327, 0.0514], ["Ga", 0.0003, 0.3327, 0.0522], ["N", 0.0, 0.5, 0.0641], ["N", 0.1667, 0.8333, 0.0641], ["N", 0.0, 0.0, 0.0641], ["N", 0.1667, 0.3333, 0.0641], ["N", 0.3333, 0.6667, 0.0641], ["N", 0.3333, 0.1667, 0.0641], ["N", 0.5, 0.5, 0.0641], ["N", 0.6667, 0.8333, 0.0641], ["N", 0.5, 0.0, 0.0641], ["N", 0.6667, 0.3333, 0.0641], ["N", 0.8333, 0.6667, 0.0641], ["N", 0.8333, 0.1667, 0.0641], ["Ga", 0.0, 0.5, 0.1029], ["Ga", 0.1667, 0.8333, 0.1029], ["Ga", 0.0, 0.0, 0.1029], ["Ga", 0.1667, 0.3333, 0.1029], ["Ga", 0.3333, 0.6667, 0.1029], ["Ga", 0.3333, 0.1667, 0.1029], ["Ga", 0.5, 0.5, 0.1029], ["Ga", 0.6667, 0.8333, 0.1029], ["Ga", 0.5, 0.0, 0.1029], ["Ga", 0.6667, 0.3333, 0.1029], ["Ga", 0.8333, 0.6667, 0.1029], ["Ga", 0.8333, 0.1667, 0.1029], ["N", 0.1667, 0.6667, 0.1156], ["N", 0.3333, 1.0, 0.1156], ["N", 0.1667, 0.1667, 0.1156], ["N", 0.3333, 0.5, 0.1156], ["N", 0.5, 0.8333, 0.1156], ["N", 0.5, 0.3333, 0.1156], ["N", 0.6667, 0.6667, 0.1156], ["N", 0.8333, 1.0, 0.1156], ["N", 0.6667, 0.1667, 0.1156], ["N", 0.8333, 0.5, 0.1156], ["N", 0.0, 0.8333, 0.1156], ["N", 1.0, 0.3333, 0.1156], ["Ga", 0.1667, 0.6667, 0.1544], ["Ga", 0.3333, 1.0, 0.1544], ["Ga", 0.1667, 0.1667, 0.1544], ["Ga", 0.3333, 0.5, 0.1544], ["Ga", 0.5, 0.8333, 0.1544], ["Ga", 0.5, 0.3333, 0.1544], ["Ga", 0.6667, 0.6667, 0.1544], ["Ga", 0.8333, 1.0, 0.1544], ["Ga", 0.6667, 0.1667, 0.1544], ["Ga", 0.8333, 0.5, 0.1544], ["Ga", 0.0, 0.8333, 0.1544], ["Ga", 1.0, 0.3333, 0.1544], ["N", 0.0, 0.5, 0.1671], ["N", 0.1667, 0.8333, 0.1671], ["N", 0.0, 0.0, 0.1671], ["N", 0.1667, 0.3333, 0.1671], ["N", 0.3333, 0.6667, 0.1671], ["N", 0.3333, 0.1667, 0.1671], ["N", 0.5, 0.5, 0.1671], ["N", 0.6667, 0.8333, 0.1671], ["N", 0.5, 0.0, 0.1671], ["N", 0.6667, 0.3333, 0.1671], ["N", 0.8333, 0.6667, 0.1671], ["N", 0.8333, 0.1667, 0.1671], ["Ga", 0.0, 0.5, 0.2058], ["Ga", 0.1667, 0.8333, 0.2058], ["Ga", 0.0, 0.0, 0.2058], ["Ga", 0.1667, 0.3333, 0.2058], ["Ga", 0.3333, 0.6667, 0.2058], ["Ga", 0.3333, 0.1667, 0.2058], ["Ga", 0.5, 0.5, 0.2058], ["Ga", 0.6667, 0.8333, 0.2058], ["Ga", 0.5, 0.0, 0.2058], ["Ga", 0.6667, 0.3333, 0.2058], ["Ga", 0.8333, 0.6667, 0.2058], ["Ga", 0.8333, 0.1667, 0.2058], ["N", 0.1667, 0.6667, 0.2185], ["N", 0.3333, 1.0, 0.2185], ["N", 0.1667, 0.1667, 0.2185], ["N", 0.3333, 0.5, 0.2185], ["N", 0.5, 0.8333, 0.2185], ["N", 0.5, 0.3333, 0.2185], ["N", 0.6667, 0.6667, 0.2185], ["N", 0.8333, 1.0, 0.2185], ["N", 0.6667, 0.1667, 0.2185], ["N", 0.8333, 0.5, 0.2185], ["N", 0.0, 0.8333, 0.2185], ["N", 1.0, 0.3333, 0.2185], ["H", 0.3333, 1.0, 0.2387], ["H", 0.1667, 0.1667, 0.2387], ["H", 0.3333, 0.5, 0.2387], ["H", 0.5, 0.8333, 0.2387], ["H", 0.6667, 0.6667, 0.2387], ["H", 0.6667, 0.1667, 0.2387], ["H", 0.8333, 0.5, 0.2387], ["H", 0.0, 0.8333, 0.2387], ["H", 1.0, 0.3333, 0.2387], ["Ge", 0.7077, 0.6926, 0.6033], ["O", 0.7655, 0.6427, 0.8712], ["Ge", 0.9367, 0.9349, 0.9334], ["O", 0.6948, 0.5962, 0.7721], ["O", 0.068, 0.3619, 0.6458], ["O", 0.2629, 0.532, 0.6807], ["O", 0.912, 0.3133, 0.9166], ["O", 0.2127, 0.4196, 0.8258], ["O", 0.9715, 0.6524, 0.7918], ["O", 0.6322, 0.0645, 0.9228], ["O", 0.1003, 0.9804, 0.9204], ["O", 0.1905, 0.8251, 0.593], ["Ge", 0.4863, 0.2323, 0.8045], ["O", 0.7719, 0.6663, 0.8189], ["O", 0.6851, 0.3237, 0.5925], ["Ge", 0.9989, 0.3565, 0.9474], ["Ge", 0.6128, 0.8515, 0.6802], ["Ge", 0.7448, 0.0418, 0.9439], ["O", 0.6663, 0.934, 0.7115], ["Ge", 0.2091, 0.5018, 0.8555], ["O", 0.9059, 0.1885, 0.6896], ["O", 0.7095, 0.4202, 0.689], ["O", 0.35, 0.8311, 0.9195], ["O", 0.1138, 0.5616, 0.9317], ["O", 0.0048, 0.9968, 0.5906], ["Ge", 0.6453, 0.4724, 0.9515], ["O", 0.771, 0.2264, 0.6437], ["Ge", 0.0667, 0.7695, 0.7328], ["O", 0.5371, 0.2214, 0.8658], ["O", 0.8446, 0.1942, 0.9643], ["O", 0.3643, 0.2734, 0.5884], ["O", 0.4419, 0.3933, 0.6846], ["Ge", 0.3614, 0.1098, 0.8568], ["Ge", 0.1616, 0.0619, 0.7088], ["O", 0.8824, 0.0543, 0.9249], ["O", 0.4763, 0.6172, 0.8026], ["Ge", 0.4024, 0.5128, 0.669], ["O", 0.9548, 0.5997, 0.7227], ["O", 0.8277, 0.6171, 0.9623], ["O", 0.7814, 0.2031, 0.865], ["Ge", 0.1741, 0.0134, 0.6479], ["O", 0.7919, 0.9102, 0.6717], ["O", 0.5428, 0.6728, 0.6805], ["O", 0.3769, 0.4676, 0.6353], ["Ge", 0.6889, 0.268, 0.8472], ["O", 0.1343, 0.7586, 0.9616], ["O", 0.28, 0.6812, 0.8525], ["Ge", 0.9145, 0.2111, 0.6539], ["O", 0.4274, 0.2158, 0.772], ["O", 0.934, 0.9171, 0.9673], ["O", 0.7123, 0.6814, 0.638], ["Ge", 0.2084, 0.7869, 0.8444], ["O", 0.1696, 0.9083, 0.7119], ["Ge", 0.866, 0.7272, 0.7825], ["O", 0.0354, 0.2026, 0.8808], ["O", 0.6372, 0.3229, 0.9639], ["Ge", 0.8516, 0.6177, 0.8448], ["O", 0.1202, 0.2992, 0.5928], ["Ge", 0.1497, 0.7008, 0.7857], ["Ge", 0.5525, 0.3369, 0.6711], ["Ge", 0.0674, 0.1453, 0.6096], ["O", 0.1313, 0.3434, 0.9626], ["O", 0.8423, 0.6767, 0.5905], ["O", 0.6515, 0.4858, 0.9172], ["O", 0.3403, 0.1165, 0.8226], ["Ge", 0.1338, 0.527, 0.6592], ["O", 0.3007, 0.3875, 0.7723], ["O", 0.4302, 0.9748, 0.9657], ["Ge", 0.9807, 0.6131, 0.9459], ["O", 0.2485, 0.1586, 0.8698], ["O", 0.5255, 0.5113, 0.9644], ["O", 0.5031, 0.161, 0.6761], ["O", 0.9422, 0.4608, 0.9665], ["Ge", 0.7032, 0.1996, 0.6104], ["O", 0.9567, 0.8148, 0.7514], ["Ge", 0.7911, 0.6408, 0.9047], ["O", 0.8622, 0.8855, 0.7871], ["Ge", 0.8465, 0.0542, 0.7128], ["O", 0.3496, 0.6652, 0.9658], ["O", 0.1927, 0.7775, 0.7547], ["O", 0.9859, 0.0079, 0.7195], ["O", 0.5529, 0.3528, 0.6364], ["O", 0.6732, 0.8193, 0.5922], ["O", 0.303, 0.9345, 0.864], ["Ge", 0.4689, 0.0315, 0.6518], ["O", 0.2859, 0.9471, 0.6504], ["Ge", 0.2157, 0.2746, 0.8868], ["O", 0.1182, 0.0928, 0.7733], ["O", 0.2766, 0.2058, 0.7278], ["Ge", 0.9389, 0.2884, 0.883], ["O", 0.0296, 0.7273, 0.8494], ["O", 0.3977, 0.1077, 0.9183], ["O", 0.7893, 0.1349, 0.5916], ["Ge", 0.9513, 0.9919, 0.7591], ["O", 0.0082, 0.8713, 0.6426], ["O", 0.5283, 0.0716, 0.6193], ["Ge", 0.6005, 0.5631, 0.8016], ["O", 0.2013, 0.6681, 0.6383], ["O", 0.1767, 0.1087, 0.6766], ["Ge", 0.2627, 0.712, 0.9445], ["Ge", 0.1826, 0.6696, 0.6035], ["O", 0.7989, 0.7868, 0.9187], ["O", 0.9421, 0.094, 0.6356], ["Ge", 0.4431, 0.3817, 0.6151], ["Ge", 0.2594, 0.1227, 0.9322], ["O", 0.1953, 0.5701, 0.7841], ["O", 0.0272, 0.5244, 0.5927], ["O", 0.2138, 0.1525, 0.6271], ["O", 0.943, 0.6359, 0.9133], ["O", 0.8079, 0.4451, 0.8427], ["Ge", 0.8477, 0.7985, 0.6581], ["O", 0.2629, 0.1279, 0.9659], ["O", 0.5521, 0.5288, 0.5935], ["O", 0.2985, 0.452, 0.8777], ["O", 0.528, 0.4, 0.8162], ["O", 0.2675, 0.2742, 0.9193], ["Ge", 0.2951, 0.4996, 0.7961], ["Ge", 0.2792, 0.2263, 0.7621], ["O", 0.6564, 0.9015, 0.9648], ["O", 0.0409, 0.4489, 0.867], ["O", 0.3296, 0.6668, 0.5916], ["O", 0.8604, 0.0784, 0.7484], ["O", 0.9881, 0.5201, 0.6742], ["Ge", 0.8773, 0.561, 0.6906], ["Ge", 0.4591, 0.0031, 0.932], ["O", 0.245, 0.8204, 0.8106], ["O", 0.5136, 0.909, 0.664], ["O", 0.6268, 0.2083, 0.8144], ["O", 0.8705, 0.7139, 0.6855]]}, "definitions": "The barrier for holes is the channel's valence edge less the insulator's, and that for electrons is the insulator's conduction edge less the channel's. By our own rule, the glass's valence edge passes over one filled level for every 20 anions, which in oxides usually puts it 0.2 to 0.7 eV under the highest, and with nitrogen can put it further. Its conduction edge passes over up to as many empty levels that are spread over fewer than ten atoms.", "run_times": ["r²SCAN and HSE06 on the channel's crystal (4 atoms): 11 s on 16 vCPUs (Intel Xeon).", "melt, quench and vibrations of the glass with PET-MAD, 6 runs (114 atoms): 2,234 to 2,953 s each on 4 vCPUs (AMD EPYC).", "r²SCAN relaxation of the glass in the DFT code, 6 runs (114 atoms): 148 to 634 s each on 16 vCPUs (AMD EPYC, Intel Xeon).", "levels of the glass in the DFT code, once with HSE06 and twice with dielectric-dependent PBE0, 6 runs (114 atoms): 408 to 4,064 s each on 16 vCPUs (AMD EPYC, Intel Xeon).", "melt and quench of the insulator on the channel with PET-MAD, 10 runs (297 atoms): 1,083 to 3,598 s each on 16 vCPUs (AMD EPYC).", "r²SCAN relaxation of the stack in the DFT code, 10 runs (387 atoms): 411 to 898 s each on 16 vCPUs (AMD EPYC, Intel Xeon)."]}